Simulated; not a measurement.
{"formula": "SrZn(SeO3)2", "space_group": "P2_1/c", "property": "elastic stiffness", "method": {"name": "r²SCAN, from the stresses under strains of about 1% with the atoms relaxed, at 0 K", "program": "dft", "known_error": "In our tests of r²SCAN on semiconductors and insulators without moments, the bulk modulus was typically 6% from the measured one (167 crystals), and the shear modulus 4%, mostly too high (57)."}, "notes": ["The constants are the independent ones, in Voigt's notation, with x along a and y in the plane of a and b.", "The first three moduli are a polycrystal's, as Hill's means of Reuss's and Voigt's bounds, and they give the sound speeds and the Debye temperature. The hydrostatic bulk modulus is a single crystal's, in the limit of zero pressure. The minimum conductivity is Cahill's estimate of what vibrations alone would carry in the same solid fully disordered, at high temperature, and isn't the crystal's.", "An elastically stable crystal can still have unstable vibrations.", "The remaining notes are on the crystal's structure and ground state.", "The gap in r²SCAN is typically 20 to 30% too narrow, by our tests."], "values": {"bulk_modulus_GPa": 31.9, "shear_modulus_GPa": 18.5, "young_modulus_GPa": 46.6, "poisson_ratio": 0.26, "elastically_stable": true, "elastic_constants_GPa": {"C11": 46.2, "C12": 19.5, "C13": 15.0, "C22": 50.7, "C23": 31.7, "C33": 76.6, "C44": 19.4, "C55": 19.0, "C66": 25.5, "C15": -4.2, "C25": -2.5, "C35": -15.5, "C46": 2.2}, "density_g_per_cm3": 4.3, "hydrostatic_bulk_modulus_GPa": 29.7, "bulk_modulus_bounds_GPa": [29.7, 34.0], "shear_modulus_bounds_GPa": [17.1, 19.9], "universal_anisotropy_index": 0.96, "bulk_over_shear_modulus": 1.72, "young_moduli_along_x_y_z_GPa": [38.1, 32.3, 46.5], "linear_compressibilities_along_x_y_z_per_TPa": [16.3, 8.61, 8.7], "longitudinal_sound_speed_km_per_s": 3.63, "transverse_sound_speed_km_per_s": 2.08, "mean_sound_speed_km_per_s": 2.31, "debye_temperature_K": 274, "minimum_lattice_thermal_conductivity_W_per_m_K": 0.69}, "measured": ["Measured on SrZn(SeO3)2 (phase not stated): density 4.35 g/cm³ (monoclinic, calculated from X-ray cell).", "Measured on SrZn(SeO3)2 (monoclinic): density 4.35 g/cm³ (calculated from X-ray cell)."], "structure": {"cell": {"a": 4.511, "b": 14.936, "c": 10.025, "beta": 111.47}, "sites": [["Sr", "4e", 0.215, 0.1172, 0.4562], ["Zn", "4e", 0.0065, 0.1495, 0.7716], ["Se", "4e", 0.1295, 0.6949, 0.4394], ["Se", "4e", 0.4718, 0.504, 0.7221], ["O", "4e", 0.0828, 0.2113, 0.9506], ["O", "4e", 0.1006, 0.5186, 0.727], ["O", "4e", 0.1589, 0.1839, 0.2211], ["O", "4e", 0.2246, 0.6938, 0.9263], ["O", "4e", 0.3326, 0.5363, 0.1099], ["O", "4e", 0.4192, 0.115, 0.752]], "relaxed_in": "r²SCAN", "starting_structure": "a measured one from the Crystallography Open Database"}, "ground_state": {"method": "r²SCAN", "program": "dft", "energy_above_hull_meV_per_atom": 0, "magnetic_order": "none"}, "run_times": {"this_property": ["r²SCAN relaxation in a fixed cell for the elastic constants, 9 runs (40 atoms, 32 k-points): from 42 s (4 steps) to 1.7 min (7 steps) on 16 vCPUs (AMD EPYC), summing to 12 min."]}}